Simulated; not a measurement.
{"formula": "Li5NbO5", "space_group": "C2/c", "property": "band gap", "method": {"name": "HSE06, without phonons or spin–orbit coupling, but for the values that name the coupling", "program": "dft"}, "notes": ["HSE06's band edges were sought on its k-mesh, at points where the ground state's bands lie at or near their edges, and where its own levels pointed to a narrower gap. So a place that symmetry doesn't fix is usually taken from those bands, and is only rough.", "Coordinates of k are in the reciprocal axes of the conventional cell."], "caution": "The crystal's structure or ground state is in some doubt; see the notes after the results.", "structure": {"cell": {"a": 5.66, "b": 9.209, "c": 8.948, "beta": 104.25}, "sites": [["Li", "4e", 0, 0.1694, 0.25], ["Li", "8f", 0.1243, 0.3253, 0.0598], ["Li", "8f", 0.1583, 0.1138, 0.5422], ["Nb", "4e", 0, 0.5872, 0.25], ["O", "4e", 0, 0.3852, 0.25], ["O", "8f", 0.1584, 0.3306, 0.6064], ["O", "8f", 0.1863, 0.1123, 0.0878]], "relaxed_in": "r²SCAN", "starting_structure": "a calculated one from the Alexandria database"}, "values": {"band_gap_eV": 5.54, "gap_type": "indirect", "valence_top_at": "near k = (0.02, 0.89, −0.42)", "conduction_bottom_at": "Γ", "least_direct_gap_eV": 5.62, "least_direct_gap_at": "near k = (0, 0, 0.08)", "band_gap_with_spin_orbit_eV": 5.54}, "ground_state": {"method": "r²SCAN", "program": "dft", "energy_above_hull_meV_per_atom": 32, "band_gap_eV": 4.45, "magnetic_order": "none"}, "notes_on_the_results": {"notes": ["Spin–orbit coupling doesn't change the gap in r²SCAN on this structure, and so is taken not to change HSE06's.", "The remaining notes are on the crystal's structure and ground state.", "Another structure of this formula, one from the Materials Project in space group C2/m, lies 22 meV per atom below the crystal."], "on_the_method": {"known_error": "In our tests on 35 oxides of early transition metals to which it gave over 4 eV, HSE06's gap was always wider than the measured one, mostly an edge of absorption, by 1.0 eV on average."}}, "run_times": {"this_property": ["HSE06 single point with band energies (22 atoms, 24 k-points, bands at 5 k-points): 16 s on 16 vCPUs (AMD EPYC).", "r²SCAN+SOC single point with band energies (22 atoms, 45 k-points, with a search for the band edges over many further k-points): 16 s on 16 vCPUs (AMD EPYC).", "Together these used 8.5 vCPU-minutes.", "Of these, the runs added for a study of the band edges with spin–orbit coupling (methods run: r²SCAN+SOC) used 4.3 vCPU-minutes.", "A calculation may also rest on runs that weren't added for it."]}}